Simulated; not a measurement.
{"formula": "MnZn6", "space_group": "R-3m", "property": "electric field gradients and quadrupole couplings", "method": {"name": "r²SCAN", "program": "dft", "known_error": "In our tests on 74 crystals, none a known magnet or with a U, 83 quadrupole couplings lay typically 10% from the measured ones, but small ones can be far off, and in four salts with nearly degenerate d orbitals Fe's Mössbauer splittings were mostly 1.6 to 3 times too large."}, "notes": ["The gradients are for atoms at rest. Vzz is the tensor's principal value of largest size. A coupling is the size of eQVzz/h, for the isotope's tabulated quadrupole moment Q (Stone, IAEA, INDC(NDS)-0833, 2021). A site's number counts its element's sites in the structure's order.", "The gradients are those of the magnetic state, whose order, uneven filling of the orbitals or slight distortion can give a site a gradient or an asymmetry that the structure's symmetry forbids. Where it makes a site's atoms differ, the largest is given. An NQR line leaves out the hyperfine field of that order, which would split it.", "The remaining notes are on the crystal's structure and ground state.", "r²SCAN can give a metal moments that are too large, or that the real one lacks, and can choose the wrong order."], "caution": "Some of these results are doubtful; see the notes after them.", "structure": {"cell": {"a": 4.205, "c": 20.365}, "sites": [["Mn", "3a", 0, 0, 0], ["Zn", "6c", 0, 0, 0.1302], ["Zn", "6c", 0, 0, 0.2543], ["Zn", "6c", 0, 0, 0.386]], "relaxed_in": "r²SCAN", "starting_structure": "a calculated one from the Alexandria database"}, "values": {"sites": {"Mn": {"Vzz_1e21_V_per_m2": -1.8, "asymmetry": 0.0, "Vzz_axis": "along c (towards a neighbouring Zn)", "isotope": "55Mn", "quadrupole_coupling_size_MHz": 14.4, "highest_NQR_line_MHz": 4.32}, "Zn1": {"Vzz_1e21_V_per_m2": -3.98, "asymmetry": 0.0, "isotope": "67Zn", "quadrupole_coupling_size_MHz": 11.7, "highest_NQR_line_MHz": 3.52}, "Zn2": {"Vzz_1e21_V_per_m2": 0.52, "asymmetry": 0.0, "isotope": "67Zn", "quadrupole_coupling_size_MHz": 1.52, "highest_NQR_line_MHz": 0.457}, "Zn3": {"Vzz_1e21_V_per_m2": 5.07, "asymmetry": 0.0, "isotope": "67Zn", "quadrupole_coupling_size_MHz": 15.0, "highest_NQR_line_MHz": 4.49}}}, "ground_state": {"method": "r²SCAN", "program": "dft", "energy_above_hull_meV_per_atom": 12, "magnetic_order": "antiferromagnetic"}, "notes_on_the_results": {"notes": ["By Löwdin's projections, Mn's d orbitals hold 5.88 electrons, and dxy + dx²−y² − (dxz + dyz)/2 − dz² is −0.06, with z along the axis of Vzz. These counts move charge from anions to cations, so they compare only between sites with like neighbours, and to about 0.03 electron. A positive imbalance makes Vzz more positive, but uneven p orbitals, which aren't counted, often outweigh it.", "At Zn1, Zn2 and Zn3, a coarser mesh of k-points may change the gradient by up to a quarter, or by 0.04 × 10²¹ V/m² where it is small."]}, "run_times": {"this_property": ["r²SCAN single point with electric field gradients, 2 runs (14 atoms, spin-polarised): 14 s (432 k-points) and 27 s (1,024 k-points) on 16 vCPUs (AMD EPYC).", "r²SCAN single point (14 atoms, 432 k-points, spin-polarised): 22 s on 16 vCPUs (AMD EPYC).", "Together these used 17 vCPU-minutes."]}}